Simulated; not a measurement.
{"formula": "Cr2AsO6", "space_group": "P4_2/mnm", "property": "magnetic moments under pressure", "method": {"name": "r²SCAN+U (U = 1 eV on Cr), from cells of slightly less and more volume with the shape and atoms relaxed, at 0 K", "program": "dft", "known_error": "In our tests of r²SCAN on three strongly magnetic metals, the net moment's fall with pressure was within 12% of the measured one in two of them, but three times too small in YFe₂, and in 29 crystals whose d ln m/d ln V was 1 or more, another meta-GGA found no magnetic order in half, and typically differed by a factor of two in the rest."}, "notes": ["The remaining notes are on the crystal's structure and ground state.", "r²SCAN+U can choose the wrong magnetic order, or give one to a crystal that really has none."], "caution": "The crystal's structure or ground state is in some doubt; see the notes after the results.", "values": {"log_moment_slope_with_log_volume": 0.6, "hydrostatic_bulk_modulus_GPa": 241}, "structure": {"cell": {"a": 4.417, "c": 8.733}, "sites": [["Cr", "4e", 0, 0, 0.334], ["As", "2a", 0, 0, 0], ["O", "4f", 0.295, 0.295, 0], ["O", "8j", 0.3091, 0.3091, 0.3404]], "relaxed_in": "r²SCAN+U (U = 1 eV on Cr)", "starting_structure": "a calculated one from the Alexandria database"}, "ground_state": {"method": "r²SCAN+U", "program": "dft", "energy_above_hull_meV_per_atom": 8, "magnetic_order": "ferromagnetic"}, "notes_on_the_results": {"notes": ["With 2% less and more volume (steps of 0.02 in ln V), and the shape and atoms relaxed, in the same magnetic order, the pressure changes by +5.09 and −4.57 GPa, which is a bulk modulus of 241 GPa. Each 1% of volume changes a by 0.39% and c by 0.23%.", "The integral of the spin density's size, which is 0.63 μB per atom, changes by −1.15% when squeezed and by +1.27% when stretched, so d ln m/d ln V is 0.60. The net moment doesn't change.", "The remaining notes are on the crystal's structure and ground state.", "The crystal lies 8 meV per atom above another structure of this formula, one from our own calculations in space group P2_1.", "The crystal comes out as a metal with its U, which suits insulators: a U favours moments, and an order of charges or orbitals that would open a gap can be missed."]}, "run_times": {"this_property": ["r²SCAN+U relaxation in a fixed cell, 5 runs (18 atoms, 512 k-points, spin-polarised): from 26 s (2 steps) to 40 s (5 steps) on 16 vCPUs (AMD EPYC), summing to 2.8 min."]}}